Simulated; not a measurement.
{"formula": "EuGaSn", "space_group": "P6_3/mmc", "property": "magnetic moments under pressure", "method": {"name": "r²SCAN, from cells of slightly less and more volume with the shape and atoms relaxed, at 0 K", "program": "dft", "known_error": "In our tests of r²SCAN on three strongly magnetic metals, the net moment's fall with pressure was within 12% of the measured one in two of them, but three times too small in YFe₂, and in 29 crystals whose d ln m/d ln V was 1 or more, another meta-GGA found no magnetic order in half, and typically differed by a factor of two in the rest."}, "notes": ["The values leave out spin–orbit coupling.", "The remaining notes are on the crystal's structure and ground state.", "r²SCAN puts Eu's filled 4f levels too high, which narrows the gap of a compound of divalent Eu or closes it, and its volume can be 5% too small.", "A non-collinear magnetic order, of which none was calculated, may be lower.", "r²SCAN can choose the wrong magnetic order in a metal."], "caution": "The crystal's structure or ground state is in some doubt; see the notes after the results.", "structure": {"cell": {"a": 4.517, "c": 18.171}, "sites": [["Eu", "2a", 0, 0, 0], ["Eu", "2b", 0, 0, 0.25], ["Ga", "4f", "1/3", "2/3", 0.1624], ["Sn", "4f", "1/3", "2/3", 0.6155]], "relaxed_in": "r²SCAN", "starting_structure": "a measured one from the Crystallography Open Database"}, "values": {"log_moment_slope_with_log_volume": 0.03, "hydrostatic_bulk_modulus_GPa": 43.7}, "ground_state": {"method": "r²SCAN", "program": "dft", "energy_above_hull_meV_per_atom": 0, "magnetic_order": "antiferromagnetic", "kind_of_order_is_decided_in_this_method": false}, "notes_on_the_results": {"notes": ["With 2% less and more volume (steps of 0.02 in ln V), and the shape and atoms relaxed, in the same magnetic order, the pressure changes by +0.91 and −0.84 GPa, which is a bulk modulus of 43.7 GPa. Each 1% of volume changes a by 0.19% and c by 0.62%.", "The integral of the spin density's size, which is 2.39 μB per atom, changes by −0.05% when squeezed and by +0.05% when stretched, so d ln m/d ln V is 0.03.", "The remaining notes are on the crystal's structure and ground state.", "The magnetic order is undecided, since the lowest states are too close to rank with confidence.", "Spin–orbit coupling takes the ground state's density of states at the Fermi level from 0.22 to 0.34 per eV per atom."]}, "run_times": {"this_property": ["r²SCAN relaxation in a fixed cell, 6 runs (24 atoms, 140 k-points, spin-polarised): from 2.5 min (1 step) to 5.2 min (3 steps) on 16 vCPUs (AMD EPYC), summing to 22 min."]}}